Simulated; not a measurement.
{"material": "V on CdSe(0001)", "family": "semiconductors under one contact", "design": {"semiconductor": "CdSe", "face": "(0001)", "contact": "V"}, "name": "V on CdSe(0001)", "semiconductor": "CdSe", "semiconductor_face": "(0001)", "contact": "V", "contact_structure": "bcc", "contact_space_group": "Im-3m", "spin": "none, so any magnetic order is left out", "terminating_element": null, "segregated_element": null, "method": "Periodic cells of alternating semiconductor and contact, each with two interfaces and its own orientation of the contact, which takes the strain. The learned potential PET-MAD chose each cell's endings and arrangement. Our DFT code then relaxed all but the semiconductor's middle in r²SCAN (PAW, 480 eV). A barrier joins r²SCAN's Fermi level to the bulk's HSE06 band edges through the electrostatic potential in that middle, with spin–orbit coupling in the valence edge. It is the named face's, and the interface energy is the mean of that face's and the opposite one's. The interface energy is against the bulk semiconductor and the strained contact, whose strain energy is the learned potential's, at the chemical potentials given, which are in the middle of any range that is left free, and against the pure element for any added atoms. That with no reservoir has each cell at the potentials that favour it least, of those that the two crystals allow. A relaxation has settled once its forces are under 0.12 eV/Å and the next step promises under 0.03 eV, or once they are under 0.35 eV/Å and two steps have gained under 0.03 eV.", "check_against_measurements": {"summary": "The calculated electron barriers were compared with 84 published values, for cleanly laid metals and a few silicides on 16 semiconductors, and their difference between two semiconductors under one contact was 0.42 eV off (root mean square), or 0.38 eV without two partly finished cases. Diamond, SiC, GaN and ZnO were then set aside, as their barriers had been 0.6 to 1.2 eV off in separate checks of changing the contact, and on the other eleven it was 0.30 eV off, against 0.58 eV for predicting none, with barriers that were 0.16 eV too low on average, and nearly 0.4 eV on ZnS, ZnTe and CdTe. The difference between two contacts on one III–V crystal was worse than predicting none, and so was that between two nitrides or other such compounds on Si or Ge. On Ge, counting a later comparison, six of the seven contacts that were calculated under 0.35 eV measure 0.49 to 0.60. The ordered alloys, InAs, GaSb, AlSb, AlP, BP, BAs, BeTe, CdSe, the polar faces of CdS, compound contacts on any of these but Si and Ge, hole barriers, interface energies and the effect of changing the face are unchecked.", "properties": {"electron barrier": {"bar": "missed, with an error in a change of 0.42 eV, against a bar of 0.40 and 1.50 for predicting no change, once two partly finished cases are counted", "least_change_taken_as_resolved": "0.45 eV"}}, "failed": {"a barrier's change between two contacts on one III–V crystal": "an error in a change of 0.22 eV, against a bar of 0.40 and 0.17 for predicting no change", "a barrier's change between two nitrides or other such compounds on Si or Ge": "an error in a change of 0.36 eV, against a bar of 0.40 and 0.26 for predicting no change"}}, "notes": ["on this polar face the barrier is rough, as the potential's slope in the semiconductor's middle is followed in a straight line to the face", "every interface is clean and at 0 K; the search lets the outer 3 to 4 Å of each crystal mix, which for a reactive metal can take up most or all of the contact, as that may be only 11 Å thick", "the search is short and can miss the lowest arrangement, and the barriers have no image lowering or band bending", "the k-mesh is shifted to leave out the zone's centre, so states at a band's very edge aren't sampled; a negative barrier means that the Fermi level lies in the band, and its size is rough", "VASP supplied the band edges' small steps from the k-mesh to the true extrema, and the spin–orbit shift", "the search could add or remove outer atoms, so the element that meets the contact needn't be the one that usually ends this face"], "caution": "Some of these results are doubtful; see the notes after them.", "electron_barrier_eV": -0.24, "hole_barrier_eV": 1.65, "hse06_band_gap_eV": 1.41, "interface_energy_J_per_m2": 0.04, "interface_energy_with_no_reservoir_J_per_m2": 0.67, "values_are": "means over the cells", "cells_without_a_result": 0, "barrier_standard_error_eV": 0.16, "barrier_standard_error_is": "from these cells' scatter", "chemical_potentials_against_the_elements_eV": {"Cd": -0.76, "Se": -0.76, "V": 0.0}, "cells": [{"contact_face": "(211)", "contact_strains_percent": [3.0, -2.8], "area_angstrom2": 65.4, "formula": "Cd28Se36V56", "electron_barrier_eV": -0.08, "hole_barrier_eV": 1.5, "interface_energy_J_per_m2": -0.05, "rough_electron_barrier_at_the_opposite_face_eV": -0.4, "depth_of_the_deepest_atom_whose_bonding_differs_from_the_bulks_angstrom": 3.9, "k_mesh": [4, 4, 1], "largest_force_eV_per_angstrom": 0.094, "relaxation_settled": true, "thickest_mixed_layer_angstrom": 0.5, "contact_atoms": 56, "contact_atoms_over_3.6_angstrom_from_the_semiconductors": 30, "structure_from_the_learned_potential": {"lattice_angstrom": [[8.692, 0.0, 0.0], [-4.346, 7.528, 0.0], [-3.421, 0.881, 38.516]], "species": ["V", "V", "V", "V", "V", "V", "V", "V", "V", "V", "V", "V", "Se", "Se", "V", "V", "V", "V", "Se", "Se", "Se", "Se", "Cd", "Cd", "Cd", "Cd", "Se", "Se", "Se", "Se", "Cd", "Cd", "Cd", "Cd", "Se", "Se", "Se", "Se", "Cd", "Cd", "Cd", "Cd", "Se", "Se", "Se", "Se", "Cd", "Cd", "Cd", "Cd", "Se", "Se", "Se", "Se", "Cd", "Cd", "Cd", "Cd", "Se", "Se", "Se", "Se", "Cd", "Cd", "Cd", "Cd", "Se", "Se", "Se", "Se", "Cd", "Cd", "Cd", "Cd", "Se", "Se", "Se", "Se", "V", "V", "V", "V", "Se", "Se", "V", "V", "V", "V", "V", "V", "V", "V", "V", "V", "V", "V", "V", "V", "V", "V", "V", "V", "V", "V", "V", "V", "V", "V", "V", "V", "V", "V", "V", "V", "V", "V", "V", "V", "V", "V"], "cartesian_positions_angstrom": [[2.364, 6.238, -17.225], [-4.137, 7.533, -17.242], [2.356, 1.269, -17.095], [0.134, 4.979, -17.082], [-1.999, 3.737, -17.016], [4.538, 2.483, -16.997], [-0.276, 7.285, -15.924], [-2.447, 6.035, -15.857], [-0.26, 2.275, -15.857], [4.115, 4.81, -15.77], [1.952, 3.526, -15.75], [6.34, 0.902, -15.732], [1.444, 5.83, -14.999], [4.088, 7.204, -14.852], [1.703, 1.001, -14.755], [5.991, 3.364, -14.653], [3.895, 1.946, -14.606], [-0.656, 4.627, -14.544], [-1.361, 6.887, -13.614], [0.738, 2.825, -13.528], [4.01, 4.119, -13.367], [5.99, 1.354, -13.218], [-1.973, 3.993, -12.025], [3.488, 7.049, -11.976], [1.905, 4.561, -11.662], [0.503, 6.907, -11.617], [-2.126, 3.8, -9.412], [4.334, 7.519, -9.466], [2.186, 3.724, -9.211], [4.334, 0.025, -9.166], [2.218, 6.274, -8.364], [4.424, 2.563, -8.401], [-2.226, 6.279, -8.399], [-0.02, 2.464, -8.405], [2.173, 6.273, -5.757], [4.346, 2.509, -5.757], [-2.173, 6.273, -5.757], [0.0, 2.509, -5.757], [0.0, 0.0, -4.877], [6.519, 3.764, -4.877], [0.0, 7.528, -4.877], [2.173, 3.764, -4.877], [0.0, 0.0, -2.212], [6.519, 3.764, -2.212], [0.0, 7.528, -2.212], [2.173, 3.764, -2.212], [2.173, 6.273, -1.332], [4.346, 2.509, -1.332], [-2.173, 6.273, -1.332], [0.0, 2.509, -1.332], [2.173, 6.273, 1.332], [4.346, 2.509, 1.332], [-2.173, 6.273, 1.332], [0.0, 2.509, 1.332], [0.0, 0.0, 2.212], [6.519, 3.764, 2.212], [0.0, 7.528, 2.212], [2.173, 3.764, 2.212], [0.0, 0.0, 4.877], [6.519, 3.764, 4.877], [0.0, 7.528, 4.877], [2.173, 3.764, 4.877], [2.173, 6.273, 5.757], [4.346, 2.509, 5.757], [-2.173, 6.273, 5.757], [0.0, 2.509, 5.757], [2.434, 6.434, 8.477], [4.262, 2.484, 8.429], [-2.219, 6.283, 8.441], [-0.006, 2.384, 8.379], [-2.176, 3.716, 8.88], [2.053, 3.931, 8.961], [0.099, 7.398, 9.005], [0.435, 0.204, 10.058], [1.493, 3.049, 11.521], [3.522, 0.264, 11.647], [6.701, 1.525, 11.724], [4.384, 4.996, 11.777], [3.708, 7.244, 12.706], [1.413, 0.978, 12.748], [3.539, 2.42, 12.785], [5.723, 3.388, 12.872], [-1.014, 4.69, 13.091], [1.636, 6.049, 13.138], [5.407, 0.817, 13.867], [1.051, 3.439, 13.957], [-1.114, 7.07, 13.984], [-3.225, 5.83, 14.019], [-1.05, 2.07, 14.032], [3.319, 4.582, 14.088], [2.828, 1.863, 15.169], [0.671, 0.604, 15.186], [2.887, 6.894, 15.241], [5.017, 3.063, 15.259], [0.641, 5.633, 15.346], [-1.554, 4.33, 15.433], [4.663, 0.376, 16.426], [2.475, 4.168, 16.493], [6.844, 1.624, 16.462], [4.657, 5.42, 16.509], [0.318, 2.915, 16.484], [-1.864, 6.679, 16.486], [4.289, 2.698, 17.702], [2.168, 6.47, 17.72], [6.466, 3.95, 17.799], [8.684, 0.216, 17.706], [-0.035, 5.215, 17.779], [2.146, 1.464, 17.699], [3.938, 5.0, 18.984], [6.16, 1.258, 18.898], [-2.577, 6.271, 18.96], [-0.353, 2.518, 18.994], [-0.369, 7.532, 18.897], [1.792, 3.755, 18.991], [3.63, 7.324, 20.183], [5.788, 3.592, 20.22], [1.466, 1.056, 20.192], [-0.719, 4.834, 20.25], [3.628, 2.301, 20.217], [1.451, 6.072, 20.208]]}, "structure_relaxed_in_r2scan": {"lattice_angstrom": [[8.692, 0.0, 0.0], [-4.346, 7.528, 0.0], [-3.263, 0.927, 38.456]], "species": ["V", "V", "V", "V", "V", "V", "V", "V", "V", "V", "V", "V", "Se", "Se", "V", "V", "V", "V", "Se", "Se", "Se", "Se", "Cd", "Cd", "Cd", "Cd", "Se", "Se", "Se", "Se", "Cd", "Cd", "Cd", "Cd", "Se", "Se", "Se", "Se", "Cd", "Cd", "Cd", "Cd", "Se", "Se", "Se", "Se", "Cd", "Cd", "Cd", "Cd", "Se", "Se", "Se", "Se", "Cd", "Cd", "Cd", "Cd", "Se", "Se", "Se", "Se", "Cd", "Cd", "Cd", "Cd", "Se", "Se", "Se", "Se", "Cd", "Cd", "Cd", "Cd", "Se", "Se", "Se", "Se", "V", "V", "V", "V", "Se", "Se", "V", "V", "V", "V", "V", "V", "V", "V", "V", "V", "V", "V", "V", "V", "V", "V", "V", "V", "V", "V", "V", "V", "V", "V", "V", "V", "V", "V", "V", "V", "V", "V", "V", "V", "V", "V"], "cartesian_positions_angstrom": [[2.252, 6.213, -17.348], [-4.216, 7.506, -17.281], [2.31, 1.247, -17.142], [0.047, 4.968, -17.108], [-2.056, 3.721, -17.032], [4.477, 2.487, -16.966], [-0.286, 7.282, -15.935], [-2.461, 5.997, -15.849], [-0.305, 2.26, -15.884], [4.043, 4.822, -15.745], [1.89, 3.496, -15.926], [6.286, 0.939, -15.742], [1.498, 5.794, -15.07], [4.097, 7.276, -14.833], [1.788, 0.959, -14.897], [6.026, 3.395, -14.65], [3.86, 2.118, -14.66], [-0.618, 4.601, -14.577], [-1.379, 6.821, -13.636], [0.866, 2.798, -13.637], [4.172, 4.279, -13.243], [5.951, 1.358, -13.24], [-1.796, 3.969, -12.038], [3.592, 7.0, -11.995], [1.879, 4.528, -11.725], [0.562, 6.903, -11.672], [-2.114, 3.793, -9.408], [4.327, 7.507, -9.41], [2.185, 3.717, -9.218], [4.331, 0.026, -9.187], [2.186, 6.259, -8.386], [4.421, 2.558, -8.428], [-2.219, 6.28, -8.418], [-0.014, 2.462, -8.418], [2.173, 6.273, -5.757], [4.346, 2.509, -5.757], [-2.173, 6.273, -5.757], [0.0, 2.509, -5.757], [0.0, 0.0, -4.877], [6.519, 3.764, -4.877], [0.0, 7.528, -4.877], [2.173, 3.764, -4.877], [0.0, 0.0, -2.212], [6.519, 3.764, -2.212], [0.0, 7.528, -2.212], [2.173, 3.764, -2.212], [2.173, 6.273, -1.332], [4.346, 2.509, -1.332], [-2.173, 6.273, -1.332], [0.0, 2.509, -1.332], [2.173, 6.273, 1.332], [4.346, 2.509, 1.332], [-2.173, 6.273, 1.332], [0.0, 2.509, 1.332], [0.0, 0.0, 2.212], [6.519, 3.764, 2.212], [0.0, 7.528, 2.212], [2.173, 3.764, 2.212], [0.0, 0.0, 4.877], [6.519, 3.764, 4.877], [0.0, 7.528, 4.877], [2.173, 3.764, 4.877], [2.173, 6.273, 5.757], [4.346, 2.509, 5.757], [-2.173, 6.273, 5.757], [0.0, 2.509, 5.757], [2.382, 6.388, 8.463], [4.28, 2.465, 8.414], [-2.243, 6.258, 8.438], [-0.01, 2.364, 8.365], [-2.163, 3.696, 8.979], [2.075, 3.874, 9.005], [0.064, 7.386, 9.058], [0.388, 0.168, 10.09], [1.389, 3.023, 11.538], [3.503, 0.298, 11.687], [6.678, 1.495, 11.746], [4.297, 4.962, 11.801], [3.687, 7.225, 12.75], [1.332, 0.943, 12.796], [3.458, 2.454, 12.826], [5.655, 3.36, 12.894], [-1.085, 4.671, 13.01], [1.559, 6.043, 13.208], [5.394, 0.835, 13.915], [1.031, 3.458, 13.989], [-1.142, 7.071, 14.022], [-3.258, 5.85, 13.99], [-1.086, 2.064, 14.034], [3.298, 4.601, 14.154], [2.841, 1.879, 15.182], [0.67, 0.628, 15.195], [2.91, 6.906, 15.263], [5.027, 3.071, 15.265], [0.663, 5.662, 15.456], [-1.533, 4.334, 15.407], [4.666, 0.401, 16.452], [2.527, 4.163, 16.514], [6.882, 1.652, 16.465], [4.676, 5.421, 16.493], [0.35, 2.957, 16.486], [-1.859, 6.686, 16.465], [4.319, 2.692, 17.684], [2.241, 6.486, 17.728], [6.49, 3.963, 17.732], [8.726, 0.242, 17.657], [-0.007, 5.242, 17.758], [2.159, 1.467, 17.667], [3.996, 5.011, 18.956], [6.229, 1.272, 18.858], [-2.56, 6.293, 18.883], [-0.284, 2.558, 18.953], [-0.306, 7.549, 18.841], [1.872, 3.797, 18.977], [3.714, 7.342, 20.138], [5.842, 3.606, 20.121], [1.518, 1.106, 20.137], [-0.638, 4.854, 20.131], [3.689, 2.31, 20.162], [1.525, 6.111, 20.182]]}}, {"contact_face": "(110)", "contact_strains_percent": [3.0, 1.0], "area_angstrom2": 98.1, "formula": "Cd41Se49V106", "electron_barrier_eV": -0.4, "hole_barrier_eV": 1.81, "interface_energy_J_per_m2": 0.14, "rough_electron_barrier_at_the_opposite_face_eV": -0.15, "depth_of_the_deepest_atom_whose_bonding_differs_from_the_bulks_angstrom": 3.4, "k_mesh": [4, 2, 1], "largest_force_eV_per_angstrom": 0.056, "relaxation_settled": true, "thickest_mixed_layer_angstrom": 0.3, "contact_atoms": 106, "contact_atoms_over_3.6_angstrom_from_the_semiconductors": 75, "structure_from_the_learned_potential": {"lattice_angstrom": [[0.0, 7.528, 0.0], [-13.038, 0.0, 0.0], [1.637, -2.66, 40.371]], "species": ["V", "V", "V", "V", "V", "V", "V", "V", "V", "V", "V", "V", "V", "V", "V", "V", "V", "V", "V", "V", "V", "V", "V", "V", "V", "V", "V", "V", "V", "V", "Se", "Se", "Se", "Se", "Se", "V", "Cd", "Cd", "Cd", "Cd", "Cd", "Se", "Se", "Se", "Se", "Se", "Se", "Cd", "Cd", "Cd", "Cd", "Cd", "Cd", "Se", "Se", "Se", "Se", "Se", "Se", "Cd", "Cd", "Cd", "Cd", "Cd", "Cd", "Se", "Se", "Se", "Se", "Se", "Se", "Cd", "Cd", "Cd", "Cd", "Cd", "Cd", "Se", "Se", "Se", "Se", "Se", "Se", "Cd", "Cd", "Cd", "Cd", "Cd", "Cd", "Se", "Se", "Se", "Se", "Se", "Se", "Cd", "Cd", "Cd", "Cd", "Cd", "Cd", "Se", "Se", "Se", "Se", "Se", "Se", "Cd", "Cd", "Cd", "Cd", "Cd", "Cd", "Se", "Se", "Se", "Se", "Se", "Se", "Se", "Se", "V", "V", "V", "V", "V", "V", "V", "V", "V", "V", "V", "V", "V", "V", "V", "V", "V", "V", "V", "V", "V", "V", "V", "V", "V", "V", "V", "V", "V", "V", "V", "V", "V", "V", "V", "V", "V", "V", "V", "V", "V", "V", "V", "V", "V", "V", "V", "V", "V", "V", "V", "V", "V", "V", "V", "V", "V", "V", "V", "V", "V", "V", "V", "V", "V", "V", "V", "V", "V", "V", "V", "V", "V", "V", "V"], "cartesian_positions_angstrom": [[-8.996, 5.504, -16.305], [-0.28, 3.068, -16.314], [-11.595, 5.584, -16.326], [-9.902, 0.474, -16.316], [-2.05, 0.524, -16.278], [-8.126, 2.985, -16.282], [-7.238, 0.5, -16.259], [-10.741, 3.009, -16.289], [-3.783, 5.503, -16.251], [-6.375, 5.507, -16.24], [-2.91, 3.016, -16.239], [-1.178, 5.552, -16.238], [-5.521, 2.978, -16.208], [-12.489, 0.538, -16.236], [-4.641, 0.515, -16.201], [-9.811, 4.263, -14.361], [-8.184, 6.723, -14.338], [-9.066, 1.625, -14.34], [-12.348, 4.446, -14.335], [-1.115, 1.839, -14.265], [-0.331, 6.89, -14.263], [-4.624, 4.193, -14.21], [-5.495, 6.75, -14.226], [-2.924, 6.778, -14.197], [-11.61, 1.813, -14.2], [-6.45, 1.72, -14.16], [-7.262, 4.228, -14.16], [-1.978, 4.279, -14.121], [-10.765, 6.779, -14.112], [-3.784, 1.784, -14.04], [-8.587, 3.003, -12.433], [-0.149, 3.248, -12.422], [-6.897, 5.952, -12.37], [-2.025, 0.594, -12.363], [-3.498, 5.289, -12.312], [-2.599, 3.033, -12.113], [-9.22, 0.12, -11.851], [-10.847, 4.928, -11.813], [-12.185, 0.161, -11.767], [-4.919, 0.494, -11.74], [-5.726, 3.255, -11.753], [-2.224, 3.619, -9.519], [-10.889, 3.856, -9.363], [-8.711, 0.077, -9.275], [-13.021, 0.018, -9.264], [-6.445, 3.73, -9.254], [-4.365, 7.49, -9.24], [-10.855, 6.316, -8.349], [-13.071, 2.561, -8.42], [-6.551, 6.26, -8.407], [-8.714, 2.6, -8.418], [-2.17, 6.116, -8.478], [-4.294, 2.468, -8.346], [-10.865, 6.273, -5.757], [-13.038, 2.509, -5.757], [-6.519, 6.273, -5.757], [-8.692, 2.509, -5.757], [-2.173, 6.273, -5.757], [-4.346, 2.509, -5.757], [-8.692, 7.528, -4.877], [-10.865, 3.764, -4.877], [-4.346, 7.528, -4.877], [-6.519, 3.764, -4.877], [0.0, 0.0, -4.877], [-2.173, 3.764, -4.877], [-8.692, 7.528, -2.212], [-10.865, 3.764, -2.212], [-4.346, 7.528, -2.212], [-6.519, 3.764, -2.212], [0.0, 0.0, -2.212], [-2.173, 3.764, -2.212], [-10.865, 6.273, -1.332], [-13.038, 2.509, -1.332], [-6.519, 6.273, -1.332], [-8.692, 2.509, -1.332], [-2.173, 6.273, -1.332], [-4.346, 2.509, -1.332], [-10.865, 6.273, 1.332], [-13.038, 2.509, 1.332], [-6.519, 6.273, 1.332], [-8.692, 2.509, 1.332], [-2.173, 6.273, 1.332], [-4.346, 2.509, 1.332], [-8.692, 7.528, 2.212], [-10.865, 3.764, 2.212], [-4.346, 7.528, 2.212], [-6.519, 3.764, 2.212], [0.0, 0.0, 2.212], [-2.173, 3.764, 2.212], [-8.692, 7.528, 4.877], [-10.865, 3.764, 4.877], [-4.346, 7.528, 4.877], [-6.519, 3.764, 4.877], [0.0, 0.0, 4.877], [-2.173, 3.764, 4.877], [-10.865, 6.273, 5.757], [-13.038, 2.509, 5.757], [-6.519, 6.273, 5.757], [-8.692, 2.509, 5.757], [-2.173, 6.273, 5.757], [-4.346, 2.509, 5.757], [-10.859, 6.24, 8.446], [-13.044, 2.505, 8.429], [-6.496, 6.236, 8.459], [-8.663, 2.492, 8.404], [-2.147, 6.263, 8.467], [-4.357, 2.506, 8.435], [-10.859, 3.723, 9.212], [-8.675, -0.009, 9.203], [-2.168, 3.748, 9.264], [-4.339, 0.005, 9.28], [-13.009, 7.511, 9.302], [-6.51, 3.722, 9.364], [-12.442, 0.857, 11.831], [-10.28, 3.455, 11.85], [-6.765, 2.418, 11.853], [-0.265, 5.342, 11.888], [-2.538, 3.181, 11.926], [-3.618, 0.176, 11.936], [-8.945, 7.412, 11.918], [-5.757, 5.404, 11.943], [-10.805, 1.647, 13.505], [-8.204, 1.505, 13.606], [-11.762, 4.269, 13.641], [-2.071, 6.672, 13.686], [-7.344, 6.471, 13.669], [-12.593, 6.759, 13.681], [-3.969, 4.15, 13.731], [-5.529, 1.443, 13.73], [-3.014, 1.65, 13.737], [-6.46, 3.985, 13.726], [-1.333, 4.236, 13.725], [-4.708, 6.565, 13.754], [-0.479, 1.828, 13.756], [-8.975, 4.11, 13.771], [-10.075, 6.516, 13.83], [-9.974, 2.845, 15.673], [-9.096, 0.328, 15.71], [-11.703, 0.422, 15.729], [-12.564, 2.911, 15.737], [-6.496, 0.294, 15.762], [-7.361, 2.778, 15.77], [-1.271, 0.389, 15.771], [-0.403, 5.427, 15.781], [-3.011, 5.389, 15.803], [-4.755, 2.832, 15.803], [-8.232, 5.335, 15.789], [-3.867, 0.342, 15.822], [-5.63, 5.329, 15.815], [-2.156, 2.906, 15.821], [-10.843, 5.366, 15.801], [-0.404, 1.624, 17.84], [-12.575, 6.654, 17.856], [-11.713, 4.12, 17.816], [-3.012, 1.609, 17.888], [-2.14, 6.635, 17.869], [-1.275, 4.139, 17.875], [-5.626, 1.587, 17.862], [-4.753, 6.611, 17.885], [-3.887, 4.111, 17.88], [-8.238, 1.585, 17.831], [-7.363, 6.609, 17.842], [-6.499, 4.087, 17.875], [-10.836, 1.617, 17.814], [-9.97, 6.639, 17.845], [-9.106, 4.089, 17.843], [-1.275, 0.359, 19.942], [-0.41, 5.379, 19.94], [-12.58, 2.868, 19.923], [-3.88, 0.348, 19.955], [-3.013, 5.372, 19.963], [-2.142, 2.865, 19.949], [-6.492, 0.344, 19.938], [-5.62, 5.361, 19.945], [-4.751, 2.855, 19.956], [-9.103, 0.352, 19.91], [-8.235, 5.367, 19.93], [-7.362, 2.851, 19.928], [-11.713, 0.361, 19.926], [-10.846, 5.375, 19.916], [-9.978, 2.859, 19.917], [-2.147, 6.628, 22.052], [-1.282, 4.12, 22.031], [-0.411, 1.623, 22.027], [-4.742, 6.615, 22.045], [-3.876, 4.108, 22.032], [-3.006, 1.598, 22.041], [-7.354, 6.623, 21.988], [-6.484, 4.107, 22.015], [-5.603, 1.593, 22.019], [-9.979, 6.631, 22.007], [-9.111, 4.124, 21.993], [-8.227, 1.6, 21.994], [-12.59, 6.643, 22.006], [-11.719, 4.138, 22.0], [-10.851, 1.621, 21.984]]}, "structure_relaxed_in_r2scan": {"lattice_angstrom": [[0.0, 7.528, 0.0], [-13.038, 0.0, 0.0], [1.609, -2.642, 40.244]], "species": ["V", "V", "V", "V", "V", "V", "V", "V", "V", "V", "V", "V", "V", "V", "V", "V", "V", "V", "V", "V", "V", "V", "V", "V", "V", "V", "V", "V", "V", "V", "Se", "Se", "Se", "Se", "Se", "V", "Cd", "Cd", "Cd", "Cd", "Cd", "Se", "Se", "Se", "Se", "Se", "Se", "Cd", "Cd", "Cd", "Cd", "Cd", "Cd", "Se", "Se", "Se", "Se", "Se", "Se", "Cd", "Cd", "Cd", "Cd", "Cd", "Cd", "Se", "Se", "Se", "Se", "Se", "Se", "Cd", "Cd", "Cd", "Cd", "Cd", "Cd", "Se", "Se", "Se", "Se", "Se", "Se", "Cd", "Cd", "Cd", "Cd", "Cd", "Cd", "Se", "Se", "Se", "Se", "Se", "Se", "Cd", "Cd", "Cd", "Cd", "Cd", "Cd", "Se", "Se", "Se", "Se", "Se", "Se", "Cd", "Cd", "Cd", "Cd", "Cd", "Cd", "Se", "Se", "Se", "Se", "Se", "Se", "Se", "Se", "V", "V", "V", "V", "V", "V", "V", "V", "V", "V", "V", "V", "V", "V", "V", "V", "V", "V", "V", "V", "V", "V", "V", "V", "V", "V", "V", "V", "V", "V", "V", "V", "V", "V", "V", "V", "V", "V", "V", "V", "V", "V", "V", "V", "V", "V", "V", "V", "V", "V", "V", "V", "V", "V", "V", "V", "V", "V", "V", "V", "V", "V", "V", "V", "V", "V", "V", "V", "V", "V", "V", "V", "V", "V", "V"], "cartesian_positions_angstrom": [[-8.965, 5.491, -16.294], [-0.268, 3.045, -16.307], [-11.58, 5.58, -16.315], [-9.885, 0.478, -16.308], [-2.026, 0.5, -16.294], [-8.1, 2.986, -16.287], [-7.218, 0.496, -16.219], [-10.721, 3.015, -16.268], [-3.762, 5.487, -16.261], [-6.335, 5.499, -16.218], [-2.892, 2.988, -16.251], [-1.16, 5.526, -16.267], [-5.512, 2.952, -16.21], [-12.474, 0.533, -16.234], [-4.616, 0.481, -16.174], [-9.794, 4.286, -14.358], [-8.24, 6.694, -14.311], [-9.082, 1.595, -14.369], [-12.341, 4.471, -14.367], [-1.085, 1.839, -14.277], [-0.335, 6.908, -14.275], [-4.613, 4.119, -14.258], [-5.489, 6.727, -14.236], [-2.897, 6.749, -14.259], [-11.598, 1.834, -14.185], [-6.444, 1.752, -14.12], [-7.234, 4.225, -14.19], [-1.958, 4.249, -14.167], [-10.783, 6.801, -14.124], [-3.806, 1.728, -14.053], [-8.538, 2.96, -12.454], [-0.156, 3.264, -12.432], [-6.92, 5.973, -12.354], [-2.069, 0.584, -12.379], [-3.489, 5.266, -12.376], [-2.632, 2.991, -12.179], [-9.252, 0.114, -11.844], [-10.871, 4.982, -11.845], [-12.212, 0.2, -11.803], [-4.943, 0.522, -11.741], [-5.731, 3.299, -11.761], [-2.232, 3.636, -9.516], [-10.896, 3.863, -9.368], [-8.734, 0.082, -9.247], [-13.038, 0.021, -9.276], [-6.448, 3.735, -9.235], [-4.378, 7.493, -9.225], [-10.883, 6.316, -8.363], [-13.08, 2.565, -8.447], [-6.571, 6.267, -8.429], [-8.726, 2.615, -8.44], [-2.177, 6.128, -8.504], [-4.286, 2.47, -8.356], [-10.865, 6.273, -5.757], [-13.038, 2.509, -5.757], [-6.519, 6.273, -5.757], [-8.692, 2.509, -5.757], [-2.173, 6.273, -5.757], [-4.346, 2.509, -5.757], [-8.692, 7.528, -4.877], [-10.865, 3.764, -4.877], [-4.346, 7.528, -4.877], [-6.519, 3.764, -4.877], [0.0, 0.0, -4.877], [-2.173, 3.764, -4.877], [-8.692, 7.528, -2.212], [-10.865, 3.764, -2.212], [-4.346, 7.528, -2.212], [-6.519, 3.764, -2.212], [0.0, 0.0, -2.212], [-2.173, 3.764, -2.212], [-10.865, 6.273, -1.332], [-13.038, 2.509, -1.332], [-6.519, 6.273, -1.332], [-8.692, 2.509, -1.332], [-2.173, 6.273, -1.332], [-4.346, 2.509, -1.332], [-10.865, 6.273, 1.332], [-13.038, 2.509, 1.332], [-6.519, 6.273, 1.332], [-8.692, 2.509, 1.332], [-2.173, 6.273, 1.332], [-4.346, 2.509, 1.332], [-8.692, 7.528, 2.212], [-10.865, 3.764, 2.212], [-4.346, 7.528, 2.212], [-6.519, 3.764, 2.212], [0.0, 0.0, 2.212], [-2.173, 3.764, 2.212], [-8.692, 7.528, 4.877], [-10.865, 3.764, 4.877], [-4.346, 7.528, 4.877], [-6.519, 3.764, 4.877], [0.0, 0.0, 4.877], [-2.173, 3.764, 4.877], [-10.865, 6.273, 5.757], [-13.038, 2.509, 5.757], [-6.519, 6.273, 5.757], [-8.692, 2.509, 5.757], [-2.173, 6.273, 5.757], [-4.346, 2.509, 5.757], [-10.843, 6.247, 8.442], [-13.015, 2.494, 8.426], [-6.492, 6.255, 8.434], [-8.644, 2.521, 8.407], [-2.137, 6.257, 8.445], [-4.338, 2.509, 8.418], [-10.848, 3.736, 9.297], [-8.664, 0.017, 9.257], [-2.138, 3.74, 9.285], [-4.324, 0.004, 9.294], [-13.005, 7.494, 9.345], [-6.479, 3.744, 9.41], [-12.55, 0.813, 11.898], [-10.159, 3.341, 11.915], [-6.635, 2.393, 11.881], [-0.1, 5.2, 11.884], [-2.649, 3.256, 11.926], [-3.511, 0.109, 11.924], [-9.022, 7.47, 11.955], [-5.912, 5.499, 11.935], [-10.844, 1.581, 13.601], [-8.211, 1.593, 13.644], [-11.725, 4.152, 13.688], [-2.044, 6.603, 13.73], [-7.377, 6.582, 13.707], [-12.558, 6.678, 13.731], [-4.045, 4.202, 13.766], [-5.49, 1.438, 13.802], [-3.023, 1.653, 13.726], [-6.54, 4.04, 13.755], [-1.318, 4.208, 13.733], [-4.738, 6.583, 13.754], [-0.538, 1.815, 13.837], [-9.046, 4.129, 13.886], [-10.03, 6.546, 13.917], [-9.964, 2.839, 15.717], [-9.11, 0.352, 15.735], [-11.709, 0.398, 15.735], [-12.594, 2.899, 15.755], [-6.486, 0.316, 15.769], [-7.366, 2.806, 15.778], [-1.285, 0.376, 15.749], [-0.406, 5.394, 15.791], [-3.021, 5.395, 15.776], [-4.771, 2.857, 15.782], [-8.233, 5.359, 15.841], [-3.865, 0.345, 15.816], [-5.648, 5.359, 15.824], [-2.186, 2.91, 15.803], [-10.854, 5.359, 15.834], [-0.418, 1.623, 17.789], [-12.584, 6.646, 17.803], [-11.722, 4.122, 17.788], [-3.017, 1.62, 17.843], [-2.146, 6.646, 17.819], [-1.288, 4.143, 17.83], [-5.624, 1.596, 17.819], [-4.75, 6.619, 17.858], [-3.895, 4.116, 17.829], [-8.243, 1.578, 17.821], [-7.355, 6.616, 17.83], [-6.508, 4.096, 17.837], [-10.839, 1.623, 17.798], [-9.98, 6.639, 17.831], [-9.105, 4.105, 17.836], [-1.277, 0.364, 19.862], [-0.438, 5.374, 19.859], [-12.603, 2.857, 19.835], [-3.86, 0.36, 19.895], [-3.016, 5.378, 19.899], [-2.155, 2.866, 19.875], [-6.474, 0.355, 19.876], [-5.595, 5.369, 19.891], [-4.741, 2.865, 19.895], [-9.108, 0.363, 19.84], [-8.221, 5.381, 19.899], [-7.347, 2.861, 19.892], [-11.723, 0.355, 19.867], [-10.859, 5.374, 19.895], [-9.98, 2.856, 19.849], [-2.151, 6.614, 21.988], [-1.296, 4.104, 21.928], [-0.433, 1.606, 21.93], [-4.728, 6.629, 21.974], [-3.873, 4.125, 21.966], [-3.007, 1.595, 21.956], [-7.332, 6.624, 21.917], [-6.457, 4.123, 21.945], [-5.583, 1.61, 21.93], [-9.987, 6.64, 21.935], [-9.109, 4.134, 21.916], [-8.201, 1.609, 21.92], [-12.614, 6.641, 21.904], [-11.74, 4.143, 21.903], [-10.863, 1.628, 21.9]]}}], "notes_on_the_results": {"notes": ["in cells 1 and 2 the two interfaces together are rich in the semiconductor's anions, as the search could choose among a face's endings and add atoms; a real contact with fewer to draw on could have another barrier", "at electron barriers under 0.16 eV the Fermi level is inside r²SCAN's own conduction band, whose electrons may hold the barrier up", "a negative interface energy may mean that the two crystals gain by reacting, or may come from where a free chemical potential was put in its range. The barrier is that of the arrangements found, and another search could give a different one", "the search could add or remove atoms at the chemical potentials given, as if from a reservoir, and the interface energy includes what that gained; had the two crystals been their only source, with pure elements left over, the same cells would give 0.67 J/m², or less if those elements reacted in turn", "the calculated gap is 0.2 to 0.4 eV narrower than the measured one"]}, "run_times": ["structure search with the learned potential PET-MAD, 4 runs (120 to 203 atoms): 758 to 1,167 s each on 16 vCPUs (AMD EPYC).", "r²SCAN relaxation in our DFT code (120 atoms): 499 s on 16 vCPUs (AMD EPYC).", "r²SCAN single point in our DFT code (120 atoms): 1,262 s on 16 vCPUs (AMD EPYC).", "r²SCAN relaxation in our DFT code (196 atoms): 304 s on 60 vCPUs (Intel Xeon).", "r²SCAN single point in our DFT code (196 atoms): 219 s on 60 vCPUs (Intel Xeon)."]}